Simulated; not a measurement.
{"formula": "CsLaTeCl2", "space_group": "Cmcm", "property": "Bader charges", "method": {"name": "r²SCAN+rVV10, with Bader's analysis of the density", "program": "our DFT code", "known_error": "In our tests on over 100 crystals, our DFT code's and VASP's mean charges of an element differed by 0.01 e in the median, and by about 0.3 e at most, in perchlorates, where our DFT code's match a calculation with all the electrons."}, "notes": ["A Bader charge is not an oxidation state: in a salt it's usually smaller, and in an alloy it also counts how the atoms share the space.", "Our own script averages the atoms' charges, and gives any maximum of the density on a bond between two like atoms of a non-metal or metalloid to those atoms.", "The values leave out spin–orbit coupling.", "The remaining notes are on the crystal's structure and ground state.", "The gap in r²SCAN+rVV10 is typically 20 to 30% too narrow, by our tests.", "With spin–orbit coupling a gap in r²SCAN+rVV10 is usually too narrow, so it needn't be nearer the real one than the gap without."], "values": {"mean_charges_e": {"Cs": 0.86, "La": 1.91, "Te": -1.21, "Cl": -0.78}, "mean_basin_volumes_Å3": {"Cs": 37.6, "La": 22.9, "Te": 52.7, "Cl": 36.6}}, "structure": {"cell": {"a": 4.61, "b": 18.206, "c": 9.234}, "sites": [["Cs", "4c", 0, 0.2805, 0.25], ["La", "4a", 0, 0, 0], ["Te", "4c", 0, 0.5051, 0.25], ["Cl", "8f", 0, 0.1505, 0.514]], "relaxed_in": "r²SCAN+rVV10", "starting_structure": "a calculated one from the Alexandria database"}, "ground_state": {"method": "r²SCAN+rVV10", "program": "our DFT code", "energy_above_hull_meV_per_atom": 80, "magnetic_order": "none"}, "notes_on_the_results": {"notes": ["The basins leave out 4% of the cell, where the density is under 0.001 electrons per bohr³."]}, "run_times": {"this_property": ["Our DFT code, r²SCAN+rVV10 single point with Bader charges (10 atoms, 120 k-points): 53 s on 4 vCPUs (Intel Xeon)."]}}